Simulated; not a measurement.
{"film": "amorphous In–Ga–Zn oxide (In:Ga:Zn = 2:1:2)", "defect": "one N in place of an O", "series": "N atoms in place of O in amorphous In–Ga–Zn oxide (In:Ga:Zn = 2:1:2), from site to site", "method": "Plane-wave PAW DFT in our DFT code, at the one k-point (¼, ¼, ¼) and at the film's own fixed lattice. r²SCAN found the structures, with the middle of a smooth cutoff at 330 eV in the searches and then at 540 eV. HSE06, DD-PBE0 and HISS are single points at those structures, at 510 eV. DD-PBE0 has 1/ε∞ = 0.265 of exact exchange, by the film's calculated ε∞, and HISS is a double range-separated hybrid. An even number of electrons was relaxed without spin, and then tested for a lower magnetic state in r²SCAN, but not in the hybrids. \"HSE06, relaxed\" is no single point, but has each structure converged again in HSE06. At each charge DFT relaxed starting structures about the site. Where a first round of those gave a form of the wanted sort, with an even number of electrons, a learned potential proposed more. The lowest form of that sort was taken, which needn't be the lowest in the cell. Where hops were searched, it then settled, step by step, into any lower minimum that it reaches with its charge kept, either over less than 0.2 eV or, if that minimum is no hop away, by a way no higher than its lowest hop. The film wasn't annealed about it. At −1 it's the ion N³⁻ at the chosen O's site, or within 2.5 Å of it. At 0 that N has one hole, and at +1 it's bonded to a neighbouring O, wherever the two then lie. A lone N with two holes, or one that is bonded to several O, wasn't searched. A single hole counts as trapped if two atoms have at least 0.45 of its spin in r²SCAN, by Hirshfeld's moments. r²SCAN tends to spread a hole, and to distort the film too little about it. It may find none where a hybrid would, and the hybrids' single points may bind one too weakly. That, or a missed form, would make the correlation energy U too low. A formation energy has the Fermi level at the same method's conduction edge, counts N from ½N₂ and O from ½O₂ at rest, and has Kumagai and Oba's correction for a charge's images. A level (q/q′) is the Fermi level at which those charges' lowest forms tie. Unless they say otherwise, levels are counted from the same method's conduction edge in the perfect cell, with its atoms at rest, so a positive one is in the band. The valence edge is that cell's highest filled level, and a level under it means that the holes would rather be in the band. Two charges' forms may lie at different places, and what is calculated from both then includes the energy of that move. The edges are from a 2×2×2 mesh through Γ. Electrons that spread over more than a quarter of the atoms are the band's, and give no value. Atoms' charges and spins, lengths and harmonic wavenumbers are r²SCAN's, the last with all but the defect's own atoms held. A free energy adds the ideal gases, those atoms' modes and an O₂'s spin states, less the chosen O's three modes for each O of the film that those atoms include or replace, and no other change in the film's vibrations or edges. To see whether the glass itself had relaxed, each of r²SCAN's forms was undone and relaxed, which can miss a gain. A form one hop away wasn't, and may include one. It's the end of a hop that was recorded, and others may end lower. In, Ga and Zn count as bonded to O, F or N within 2.65, 2.35 and 2.5 Å, and to Cl within 0.35 more. Two anions are bonded within 2.1 Å, or 2.3 with Cl. A metal's count of O leaves out an added O₂. Its bond to O is broken or made if it passes that length by 0.15 Å on both sides. Coordinates are in Å from the middle of the defect's anions, or from the O that has most of a lone hole, as are a form's distances to the chosen site and to other forms. The film's change leaves out any atom that is added or taken out, with its bonds.", "film's_making": "The film is modelled by 7 cubic, periodic and stoichiometric cells of 161 atoms, with no surface and no hydrogen of their own. A learned potential cooled each from a melt, at 10 K/ps from 1,900 to 700 K, at no pressure. 1 more of this film's cells was dropped for beginning to crystallise. r²SCAN relaxed the cells to zero pressure, though a cube keeps a shear stress of about 1 GPa, and aged them: it put a vacancy (neutral, and +2) or a proton at each O, or a hydride beside each metal atom, relaxed, undid that and relaxed again, and kept any form that was over 0.04 eV lower with no O–O or metal–metal bond. A wider search can still find lower ones. A sputtered or ALD film isn't made so, and its structure may differ.", "known_errors": "At 30 sites of ten such defects in three compositions, r²SCAN's search was repeated with up to twice the starts and other random shakes. Of their 55 forms, 51 kept their energy within 0.05 eV. The other four differed by 0.3 to 0.5 eV (20 to 35% of r²SCAN's mean gap), two each way, so a search can miss a lower form. In cells four times as large, relaxed again in r²SCAN at the lower cutoff and with no new search, 55 formation energies moved by 0.13 eV, and 39 levels by 0.12 (root mean squares; both about 9% of that gap). Those of charged added O, of two holes and of two trapped electrons moved by up to 0.5. At the same structures, 16 r²SCAN levels differed in VASP by 0.04 eV, and 47 formation energies by 0.08 (root mean squares; 3 and 6% of that gap). From each method's conduction edge, 27 two-electron levels of added O, and of N, F or Cl in an O's place, lay on average 0.60 eV higher in r²SCAN than in the RPA with G₀W₀'s edge, and 0.42 higher in HSE06 (20 and 14% of G₀W₀'s gap). DD-PBE0's and HISS's differed from the RPA's by 2 and 4% of it (root mean squares).", "lab_check": "No energy or level of this defect in an amorphous film was compared with a measurement, so those and their trends with composition are unchecked. In crystals, the enthalpies of making Zn₃N₂, GaN and InN from their metals' oxides and N₂, with O₂ given off, were compared with measured ones, at 298 K and with r²SCAN's harmonic modes. HSE06's were 8% too low (0.39 eV for each N; a root mean square), which misses our bar of 0.2 eV, DD-PBE0's 8%, r²SCAN's 6% and HISS's 3%. HSE06's changes between metals were off by 22% of the measured changes, within our bar of 50%. In crystalline ZnO, the (0/−1) level's depth under the conduction edge was compared with a measured optical threshold. HSE06's was 45% too shallow (0.95 eV), which misses our bar of 0.3 eV, r²SCAN's 72%, DD-PBE0's 30% and HISS's 27%, though a threshold can overstate a level's depth. There HSE06 puts most of the neutral form's hole on N, as is observed. The level's change between oxides is unchecked. HSE06's gap of amorphous InGaZnO₄ is 21% under measured ones, and DD-PBE0's and HISS's are 8 to 9% over.", "cell": {"atoms": "In28 Ga14 Zn28 O91", "side_Å": 12.82, "film's_density_g/cm³": 6.03}, "site": "cell 6, site 117 (In2Zn), an O that was chosen at random, apart from its cell's others", "that_O_in_the_perfect_film": {"its_metals_(and_how_many_O_each_has)": "Zn at 1.97 Å (4 O), In at 2.04 Å (6 O), In at 2.09 Å (5 O)", "Bader_charge_e": -1.29, "electron's_potential_energy_over_the_mean_at_O_eV": 0.73, "atoms_within_3.5_Å_of_it_xyz": "O 0.00 0.00 0.00; Zn 1.71 0.54 0.82; In 0.43 -0.89 -1.78; In -0.99 1.57 0.95; Zn -1.34 -2.35 0.42; O 0.71 1.57 2.21; O -0.38 -1.86 2.10; O 1.33 1.04 -2.42; O -2.37 0.31 1.94; O 2.51 -1.20 1.41; O -0.43 -2.83 -1.25; O -0.71 3.03 -0.45; O 2.29 -1.92 -1.24; O -1.61 -0.93 -2.71; O 2.94 1.71 -0.17"}, "cell's_gap_eV": {"r²SCAN": 1.3, "HSE06": 2.38, "DD-PBE0": 3.22, "HISS": 3.32, "HSE06, relaxed": 2.44}, "calculated_static_permittivity_in_the_correction": 13.2, "charges": [{"charge": "+1", "starting_structures": "42", "it_is": "N bonded to an O", "bonds": ["O–N at 1.519 Å"], "its_anions": [{"atom": "O", "its_metals_(and_how_many_O_each_has)": "Zn at 1.99 Å (4 O), Ga at 2.11 Å (5 O), Ga at 2.19 Å (5 O)", "Bader_charge_e": -0.92}, {"atom": "N", "its_metals_(and_how_many_O_each_has)": "Zn at 2.02 Å (3 O), In at 2.14 Å (5 O), In at 2.17 Å (4 O)", "Bader_charge_e": -0.87}], "from_the_chosen_site_Å": 1.12, "film's_change": {"furthest_move": "O by 1.51 Å", "move_over_0.5_Å": "5 O and 1 Zn", "bonds_broken": "2 In–O", "bonds_made": "1 In–O and 2 Ga–O"}, "atoms_within_3.5_Å_xyz": "O -0.14 -0.57 0.49; N 0.14 0.57 -0.49; Zn -1.39 -1.71 -0.56; Zn 1.89 1.34 0.17; In -0.89 2.31 0.27; In 0.48 -0.13 -2.48; Ga 1.30 -1.72 1.49; Ga -1.41 -0.42 2.27; O -2.24 0.98 1.27; O 2.61 -0.47 0.76; O 0.84 2.46 1.48; O -0.40 -2.12 -2.18; O -0.25 -1.90 2.63; O 2.34 -1.22 -1.95", "its_own_atoms'_wavenumbers_cm⁻¹": [768, 661, 516, 424, 380, 337], "highest_filled_Kohn–Sham_level,_where_it's_over_the_valence_edge_and_lies_at_the_defect,_from_the_conduction_edge_eV": {"r²SCAN": -1.04, "HSE06": -2.02, "DD-PBE0": -2.85, "HISS": -2.86, "HSE06, relaxed": -1.92}, "formation_energy_eV": {"r²SCAN": 5.08, "HSE06": 5.4, "DD-PBE0": 5.81, "HISS": 6.25, "HSE06, relaxed": 5.39}, "of_which_the_images'_correction_in_r²SCAN_eV": 0.11, "to_add_for_a_free_energy_eV": {"against": "1 bar of N₂ and 0.2 bar of O₂"}}, {"charge": "0", "starting_structures": "8, of which 1 shared their charge with a band, or had no bond to hold it", "its_anions": [{"atom": "N", "its_metals_(and_how_many_O_each_has)": "Zn at 1.98 Å (3 O), In at 2.08 Å (5 O), In at 2.12 Å (4 O)", "Bader_charge_e": -1.14, "spin": 0.78}], "atoms_with_at_least_0.1_of_the_hole's_spin": [{"atom": "N", "its_metals_(and_how_many_O_each_has)": "Zn at 1.98 Å (3 O), In at 2.08 Å (5 O), In at 2.12 Å (4 O)", "Bader_charge_e": -1.14, "spin": 0.78, "is_the_defect's_own_atom": true}], "from_the_chosen_site_Å": 0.08, "film's_change": {"furthest_move": "O by 0.58 Å", "move_over_0.5_Å": "1 O", "bonds_made": "1 In–O"}, "atoms_within_3.5_Å_xyz": "N 0.00 0.00 0.00; Zn 1.72 0.49 0.84; In 0.39 -1.01 -1.77; In -1.00 1.53 1.08; O -0.37 -1.85 2.03; Zn -1.38 -2.42 0.40; O 0.74 1.53 2.28; O 1.33 0.98 -2.34; O -0.72 2.97 -0.36; O -2.42 0.23 2.03; O 2.53 -1.27 1.45; O -0.50 -2.94 -1.28; O 2.26 -2.07 -1.20; O -1.72 -1.02 -2.73; O 2.95 1.68 -0.10; In 0.31 2.78 -2.07", "formation_energy_eV": {"r²SCAN": 4.49, "HSE06": 4.6, "DD-PBE0": 4.61, "HISS": 4.73, "HSE06, relaxed": 4.6}}, {"charge": "−1", "starting_structures": "23", "it_is": "a nitride ion", "its_anions": [{"atom": "N", "its_metals_(and_how_many_O_each_has)": "Zn at 2.01 Å (3 O), In at 2.05 Å (5 O), Zn at 2.08 Å (4 O), In at 2.11 Å (4 O)", "Bader_charge_e": -1.52}], "from_the_chosen_site_Å": 0.34, "film's_change": {"furthest_move": "O by 0.60 Å", "move_over_0.5_Å": "1 O", "bonds_made": "1 In–O"}, "atoms_within_3.5_Å_xyz": "N 0.00 0.00 0.00; Zn 1.77 0.63 0.73; In 0.58 -0.64 -1.86; Zn -0.98 -1.80 0.32; In -0.83 1.74 0.86; O -0.14 -1.68 2.28; O 0.88 1.79 2.15; O -0.24 -2.63 -1.44; O -2.25 0.56 2.00; O 1.58 1.31 -2.45; O 2.76 -1.00 1.40; O 2.50 -1.74 -1.26; O -1.55 -0.72 -2.86; O -0.46 3.32 -0.42; O -3.10 -1.41 -0.19; Ga -1.47 -0.77 3.07", "its_own_atoms'_wavenumbers_cm⁻¹": [707, 469, 404], "highest_filled_Kohn–Sham_level,_where_it's_over_the_valence_edge_and_lies_at_the_defect,_from_the_conduction_edge_eV": {"r²SCAN": -0.19, "HSE06": -1.04, "DD-PBE0": -1.85, "HISS": -1.75, "HSE06, relaxed": -1.08}, "formation_energy_eV": {"r²SCAN": 4.64, "HSE06": 4.53, "DD-PBE0": 4.21, "HISS": 4.54, "HSE06, relaxed": 4.49}, "of_which_the_images'_correction_in_r²SCAN_eV": 0.1, "to_add_for_a_free_energy_eV": {"against": "1 bar of N₂ and 0.2 bar of O₂"}}], "between_the_charges'_forms_in_r²SCAN_Å": {"+1 and 0": 1.2, "+1 and −1": 0.9, "0 and −1": 0.4}, "levels_from_the_conduction_edge_eV": {"(+1/−1)": {"r²SCAN": -0.22, "HSE06": -0.44, "DD-PBE0": -0.8, "HISS": -0.85, "HSE06, relaxed": -0.45}, "(+1/0)": {"r²SCAN": -0.59, "HSE06": -0.8, "DD-PBE0": -1.2, "HISS": -1.52, "HSE06, relaxed": -0.79}, "(0/−1)": {"r²SCAN": 0.16, "HSE06": -0.07, "DD-PBE0": -0.4, "HISS": -0.19, "HSE06, relaxed": -0.1}}, "those_levels_over_the_valence_edge_eV": {"(+1/−1)": {"r²SCAN": 1.08, "HSE06": 1.95, "DD-PBE0": 2.42, "HISS": 2.47, "HSE06, relaxed": 2.0}, "(+1/0)": {"r²SCAN": 0.71, "HSE06": 1.58, "DD-PBE0": 2.02, "HISS": 1.81, "HSE06, relaxed": 1.65}, "(0/−1)": {"r²SCAN": 1.45, "HSE06": 2.31, "DD-PBE0": 2.82, "HISS": 3.14, "HSE06, relaxed": 2.34}}, "correlation_energy_U,_the_second_electron's_level_less_the_first's_eV": {"r²SCAN": 0.74, "HSE06": 0.74, "DD-PBE0": 0.8, "HISS": 1.33, "HSE06, relaxed": 0.68}, "stablest_of_these_charges_at_the_conduction_edge,_before_any_hop": {"r²SCAN": "0", "HSE06": "−1", "DD-PBE0": "−1", "HISS": "−1", "HSE06, relaxed": "−1"}, "those_methods_agree_on_it": false, "formation_energy_of_this_site's_bare_vacancy,_before_any_settling_elsewhere,_by_charge_eV": {"+2": {"r²SCAN": 3.41, "HSE06": 3.64, "DD-PBE0": 4.4, "HISS": 4.73, "HSE06, relaxed": 3.68}, "0": {"r²SCAN": 3.47, "HSE06": 3.32, "DD-PBE0": 3.38, "HISS": 3.86, "HSE06, relaxed": 3.32}}, "energy_of_filling_it_from_½N₂,_with_electrons_at_the_conduction_edge_eV": {"from charge 0 to −1": {"r²SCAN": 1.18, "HSE06": 1.21, "DD-PBE0": 0.83, "HISS": 0.68, "HSE06, relaxed": 1.17}, "from charge +2 to −1": {"r²SCAN": 1.24, "HSE06": 0.89, "DD-PBE0": -0.19, "HISS": -0.19, "HSE06, relaxed": 0.81}}, "notes": ["At charge −1, in r²SCAN, the highest filled level lies over the conduction edge or within 0.3 eV of it, so in a larger cell the band may take its electrons."], "note_on_the_runs": "A run of rough relaxations has up to four, with the time of all and the steps of the longest.", "run_times": ["rough r²SCAN relaxations of a search, in our DFT code, 36 runs (161 atoms): 68 to 2,053 s each on 4 vCPUs (AMD EPYC, Intel Xeon).", "relaxations with a learned potential, and not DFT, 2 runs (161 atoms): 6 to 7 s each on one shared H100.", "r²SCAN relaxation and single point, in our DFT code, 6 runs (161 atoms): 149 to 247 s each on 8 vCPUs (AMD EPYC, Intel Xeon).", "single points in HSE06, DD-PBE0, HISS, with the search for lower states, in our DFT code, 3 runs (161 atoms): 57 to 95 s each on one H100.", "HSE06 relaxation and single point, in our DFT code, 3 runs (161 atoms): 39 to 57 s each on one H100.", "r²SCAN force constants by finite differences, in our DFT code, 3 runs (161 atoms): 214 to 836 s each on 8 vCPUs (AMD EPYC, Intel Xeon).", "the molecule N₂ in each method, with its modes, in our DFT code (2 atoms): 119 s on 8 vCPUs (AMD EPYC).", "the molecule O₂ in each method, in our DFT code (2 atoms): 48 s on one H200.", "rough r²SCAN relaxations of a search, in our DFT code (161 atoms): 39 s on 8 vCPUs (AMD EPYC).", "r²SCAN relaxation and single point, in our DFT code (161 atoms): 12 s on one H200.", "single points in HSE06, DD-PBE0, HISS, with the search for lower states, in our DFT code (161 atoms): 44 s on one H200.", "HSE06 relaxation and single point, in our DFT code (161 atoms): 20 s on one H200.", "single points in r²SCAN, HSE06, DD-PBE0, HISS, with the search for lower states, in our DFT code (161 atoms): 153 s on one H200.", "single points in HSE06, with the search for lower states, in our DFT code (161 atoms): 38 s on one H200."]}